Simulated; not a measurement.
{"formula": "SrCa7Mn5Ti3O23", "space_group": "P1", "property": "magnetic moments under pressure", "method": {"name": "r²SCAN+U (U = 1.7 eV on Mn and 1.4 eV on Ti), from cells of slightly less and more volume with the shape and atoms relaxed, at 0 K", "program": "dft", "known_error": "In our tests of r²SCAN on three strongly magnetic metals, the net moment's fall with pressure was within 12% of the measured one in two of them, but three times too small in YFe₂, and in 29 crystals whose d ln m/d ln V was 1 or more, another meta-GGA found no magnetic order in half, and typically differed by a factor of two in the rest."}, "notes": ["The remaining notes are on the crystal's structure and ground state.", "r²SCAN+U can choose the wrong magnetic order, or give one to a crystal that really has none."], "caution": "The crystal's structure or ground state is in some doubt; see the notes after the results.", "values": {"log_moment_slope_with_log_volume": 0.44, "hydrostatic_bulk_modulus_GPa": 168}, "structure": {"cell": {"a": 7.578, "b": 7.592, "c": 7.61, "alpha": 89.83, "beta": 89.72, "gamma": 89.86}, "sites": [["Sr", "1a", -0.001, -0.0003, -0.0017], ["Ca", "1a", 0.4656, 0.5137, 0.9773], ["Ca", "1a", 0.4813, 0.5232, 0.4822], ["Ca", "1a", 0.5092, 0.0003, 0.0079], ["Ca", "1a", 0.5082, 0.9954, 0.5294], ["Ca", "1a", 0.9653, 0.5141, 0.9662], ["Ca", "1a", 0.966, 0.5082, 0.4939], ["Ca", "1a", 0.9903, 0.9865, 0.5162], ["Mn", "1a", 0.2347, 0.2592, 0.7488], ["Mn", "1a", 0.2392, 0.7535, 0.7424], ["Mn", "1a", 0.2397, 0.7556, 0.2515], ["Mn", "1a", 0.7329, 0.2579, 0.7485], ["Mn", "1a", 0.7342, 0.7541, 0.7491], ["Ti", "1a", 0.2299, 0.265, 0.231], ["Ti", "1a", 0.7363, 0.2563, 0.2547], ["Ti", "1a", 0.7391, 0.7532, 0.2468], ["O", "1a", 0.1918, 0.302, 0.0064], ["O", "1a", 0.2028, 0.0104, 0.7423], ["O", "1a", 0.2056, 0.719, 0.9987], ["O", "1a", 0.2099, 0.5049, 0.3067], ["O", "1a", 0.2748, 0.0077, 0.2212], ["O", "1a", 0.2814, 0.7886, 0.4953], ["O", "1a", 0.2798, 0.5036, 0.7111], ["O", "1a", 0.4818, 0.2967, 0.2363], ["O", "1a", 0.4824, 0.2159, 0.7787], ["O", "1a", 0.4863, 0.7902, 0.7843], ["O", "1a", 0.4864, 0.7136, 0.216], ["O", "1a", 0.6962, 0.2886, 0.5071], ["O", "1a", 0.6977, 0.0052, 0.2736], ["O", "1a", 0.7047, 0.506, 0.7849], ["O", "1a", 0.7061, 0.7306, 0.5036], ["O", "1a", 0.761, 0.2313, 0.0017], ["O", "1a", 0.7633, 0.7788, 0.9962], ["O", "1a", 0.7631, 0.0062, 0.7186], ["O", "1a", 0.7861, 0.5047, 0.2308], ["O", "1a", 0.985, 0.2935, 0.713], ["O", "1a", 0.9871, 0.7221, 0.7159], ["O", "1a", 0.9925, 0.791, 0.2814], ["O", "1a", 0.9946, 0.2182, 0.3108]], "relaxed_in": "r²SCAN+U (U = 1.7 eV on Mn and 1.4 eV on Ti)", "starting_structure": "a calculated one from the Alexandria database"}, "ground_state": {"method": "r²SCAN+U", "program": "dft", "energy_above_hull_meV_per_atom": 40, "magnetic_order": "ferromagnetic"}, "notes_on_the_results": {"notes": ["With 2% less and more volume (steps of 0.02 in ln V), and the shape and atoms relaxed, in the same magnetic order, the pressure changes by +3.52 and −3.19 GPa, which is a bulk modulus of 168 GPa. Each 1% of volume changes a by 0.31%, b by 0.30% and c by 0.39%, and the angles too.", "The integral of the spin density's size, which is 0.48 μB per atom, changes by −0.83% when squeezed and by +0.92% when stretched, so d ln m/d ln V is 0.44. The net moment doesn't change.", "The remaining notes are on the crystal's structure and ground state.", "The ground state's Fermi level lies about 0.8 eV above a gap of about 0.4 eV, with 1 electron between them for every 39 atoms.", "The crystal comes out as a metal with its U, which suits insulators: a U favours moments, and an order of charges or orbitals that would open a gap can be missed."]}, "run_times": {"this_property": ["r²SCAN+U relaxation in a fixed cell, 9 runs (39 atoms, 200 k-points, spin-polarised): from 11 min (7 steps) to 18 min (5 steps) on 16 vCPUs (Intel Xeon), summing to 2.3 h."]}}